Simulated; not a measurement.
{"formula": "Ag2CuF4", "space_group": "I4/mmm", "property": "relaxed structure and formation energy", "method": {"name": "r²SCAN+U (U = 3 eV on Cu)", "program": "dft", "known_error": "On oxides, oxysalts and halides of mono- and divalent Cu in our tests, each left out of the fit of its elements' energies, it missed measured formation enthalpies by 0.02 eV per atom on average. Its competing phases and elements may have used any of our builds. Put on one zero, their energies agreed within 0.13 meV per atom in nine of ten, but about one magnetic run in fifty ended in another state."}, "notes": ["DFT took every step of the relaxation. No distortion of lower symmetry was looked for, except any that an order of spins or orbitals brings, so the crystal may be unstable against one.", "The hull is built from a list of measured and predicted phases of these elements, in the same method. Most of those were relaxed by a learned potential and then loosely by DFT, which in a few left the potential's cell as it was.", "The energies of the metals with a U, and of O₂, F₂ and Cl₂, each have a shift that is fitted to measured formation enthalpies.", "A label such as F1 counts that element's sites, in the structure's order.", "The formation energy is relative to fcc Ag, Cu's fitted energy and F₂'s fitted energy.", "Its gap is called direct or indirect in the zone of the magnetic cell, which is twice as large as the crystal's primitive cell and folds its bands.", "In our tests on five chlorides and bromides, the gap in r²SCAN with a U was up to 1.5 eV too narrow. We have tested no fluoride, whose gap may be several eV too narrow.", "r²SCAN+U can choose the wrong magnetic order, or give one to a crystal that really has none.", "Where Cu is beyond divalent, the gap and the moments can be false: r²SCAN with a U gave both to LaCuO₃, whose films are paramagnetic metals (Wang et al., arXiv:2504.07369, 2025)."], "caution": "Some of these results are doubtful; see the notes after them.", "structure": {"cell": {"a": 4.101, "c": 11.484}, "sites": [["Ag", "4e", 0, 0, 0.3619], ["Cu", "2a", 0, 0, 0], ["F", "4c", 0, 0.5, 0], ["F", "4e", 0, 0, 0.1646]], "relaxed_in": "r²SCAN+U (U = 3 eV on Cu)", "before_relaxation": {"source": "a calculated one from the Alexandria database", "space_group": "I4/mmm", "cell": {"a": 4.056, "c": 12.145}, "sites": [["Ag", "4e", 0, 0, 0.3538], ["Cu", "2a", 0, 0, 0], ["F", "4c", 0, 0.5, 0], ["F", "4e", 0, 0, 0.1649]]}}, "values": {"formation_energy_eV_per_atom": -1.434, "energy_above_hull_meV_per_atom": 57, "band_gap_eV": 1.4, "gap_is_direct": true, "least_direct_gap_eV": 1.4, "density_g_per_cm3": 6.11, "volume_Å3_per_atom": 13.79, "magnetic_order": "antiferromagnetic", "kind_of_order_is_decided_in_this_method": true, "net_moment_μB_per_formula_unit": 0.0, "dimensions_of_bonding": 3, "is_polar": false, "nearest_neighbours_Å": {"Cu–F": 1.89, "Ag–F": 2.27}, "neighbours": {"Ag": "9 F (1 at 2.27, 4 at 2.59 and 4 at 2.92 Å)", "Cu": "6 F (2 at 1.89 and 4 at 2.05 Å) [CuF₆ octahedron]", "F1": "2 Cu at 2.05 Å (180° apart) and 4 Ag at 2.59 Å", "F2": "1 Cu at 1.89 Å and 5 Ag (1 at 2.27 and 4 at 2.92 Å)"}, "shortest_distances_of_other_pairs_Å": {"Ag–Ag": 3.17, "Ag–Cu": 3.3}, "lowest_mixture_of_other_formulas": [{"formula": "AgCuF3", "space_group": "P-1", "share_of_atoms": 0.714, "formation_energy_eV_per_atom": -1.607, "structure_is_from": "the Materials Project"}, {"formula": "AgF", "space_group": "P6_3/mmc", "share_of_atoms": 0.286, "formation_energy_eV_per_atom": -1.169, "structure_is_from": "our own calculations"}], "energy_above_that_mixture_meV_per_atom": 48}, "notes_on_the_results": {"notes": ["Through its 9 F, Ag shares faces with 5 Ag and 4 Cu, edges with 4 Ag, and corners with 8 Ag and 1 Cu. Through its 6 F, Cu shares faces with 8 Ag, and corners with 2 Ag and 4 Cu (Cu–F–Cu 180°).", "Started from a learned potential's guess instead, DFT relaxes the crystal into another form, which isn't clearly lower.", "The crystal lies 57 meV per atom above another structure of this formula, one from our own calculations in space group P2_1/c. That structure has a formation energy of −1.491 eV per atom and 13.2 Å³ per atom, and is listed with 14 atoms in its primitive cell. On its own mesh of k-points, that structure's gap is 1.5 eV in r²SCAN+U (a full calculation may find another magnetic order, and a gap that differs by about 1 eV).", "The AgF in the mixture lies 20 meV per atom below a measured form, which is in space group Fm-3m (COD 9008598).", "Occupations of the d shells' natural orbitals, out of 1 for each spin, with U = 3 eV on Cu: Cu, majority 1.00 × 3, 0.99 × 2 and minority 1.00 × 3, 0.99, 0.21.", "The electrons with a U may settle in several states, and this is the lowest that a search found in this cell."]}, "run_times": {"relaxation_and_ground_state": ["The learned potential PET-MAD, first guess at the structure, which DFT may not use (7 atoms): 13 s on 4 vCPUs (AMD EPYC).", "r²SCAN+U single point, 22 runs: from 5 s (7 atoms, 100 k-points, light settings) to 25 s (14 atoms, 128 k-points, spin-polarised, light settings) on 4 vCPUs (AMD EPYC), summing to 4.0 min.", "r²SCAN+U single point, 2 runs (14 atoms, spin-polarised): 8 s (144 k-points, light settings) and 11 s (200 k-points) on 16 vCPUs (AMD EPYC).", "r²SCAN+U search for the lowest filling of the orbitals, 4 runs (spin-polarised, light settings): from 7 s (14 atoms, 3×3×3 k-mesh) to 19 s (7 atoms, 32 k-points) on 4 vCPUs (AMD EPYC), summing to 48 s.", "r²SCAN+U relaxation, 3 runs (7 atoms, spin-polarised): from 11 s (100 k-points, 4 steps) to 18 s (243 k-points, 8 steps) on 4 vCPUs (AMD EPYC), summing to 45 s.", "r²SCAN+U relaxation, 3 runs (spin-polarised): from 8 s (7 atoms, 400 k-points, 2 steps) to 12 s (14 atoms, 200 k-points, 2 steps) on 16 vCPUs (AMD EPYC), summing to 30 s.", "r²SCAN+U single point with band energies, 2 runs (14 atoms, 200 k-points, spin-polarised): 10 s (bands at 18 k-points) and 13 s (bands at 58 k-points) on 16 vCPUs (AMD EPYC).", "Together these used 42 vCPU-minutes."]}}